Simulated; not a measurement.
{"formula": "Sc3In", "space_group": "Pm-3m", "property": "dilute substitutional solute", "of": {"solute": "Mn"}, "method": {"name": "r²SCAN supercell, relaxed in a fixed cell and corrected for its strain", "program": "dft", "known_error": "In pure non-magnetic metals, plain r²SCAN missed 22 measured heats of solution by 0.13 eV on average and up to 0.5, 32 changes of volume by 0.6 Å³ and up to 3.8, with transition metals' the worst, and 18 bindings with a vacancy by 0.07 eV and up to 0.2, and all three heats at saturation were 0.3 to 0.7 eV too high; no compound was checked; no magnet was checked in this functional."}, "notes": ["One atom of Mn took the place of one of In or Sc in a ferromagnetic supercell of 48 atoms that repeats every 11.1 Å, and the atoms were relaxed in the fixed cell. Each of two unlike sites was calculated.", "The remaining notes are on the crystal's structure and ground state.", "A real form can lie above another if it is made at high pressure or temperature. DFT can also misrank two forms, as r²SCAN puts rutile above anatase, and hcp Co above bcc.", "r²SCAN can give a metal moments that are too large, or that the real one lacks, and can choose the wrong order."], "values": {"replaces": "In", "heat_of_solution_from_its_element_eV": 0.1, "chemical_potential_of_the_replaced_atom_for_that_heat_from_its_element_eV": -1.46, "heat_of_solution_at_saturation_eV": 0.3, "change_of_volume_Å3_per_solute_atom": -4.2, "solute_moment_μB": -4.3}, "structure": {"cell": {"a": 4.525}, "sites": [["Sc", "3c", 0, 0.5, 0.5], ["In", "1a", 0, 0, 0]], "relaxed_in": "r²SCAN", "starting_structure": "a calculated one from the Materials Project"}, "ground_state": {"method": "r²SCAN", "program": "dft", "energy_above_hull_meV_per_atom": 17, "magnetic_order": "ferromagnetic"}, "notes_on_the_results": {"notes": ["Its heat of solution on In is 0.10 eV, counted from antiferromagnetic δ-Mn (space group Im-3m, lower in r²SCAN than its usual form). That is for the growth of the host that favours the solute most, with a chemical potential, counted from the element at 0 K, of −1.46 eV for In, in equilibrium with elemental Sc. The heat would be 0.56 eV on Sc, in the growth that favours each. So those differences needn't be site preferences. The Mn prefers the site of In to that of Sc by 0.49 eV where the host is grown poorest in In, and the site of In to that of Sc by 0.38 eV where it is poorest in Sc. At saturation the heat on In is 0.30 eV, with chemical potentials, counted from the elements at 0 K, of −0.21 eV for Mn and −1.46 eV for In, in equilibrium with elemental Sc and solid ScMn₂ (structure by analogy). That heat depends on how stable solid ScMn₂ really is, for which only a predicted structure was used. The higher the heat at saturation, the less dissolves.", "With the Mn on In, relaxing moves the nearest atoms: 12 Sc by 0.05 Å inwards. The Mn stays on the site, and as nearest neighbours has 12 Sc at 3.15 Å. By the cell's stress and the host's bulk modulus, each atom of Mn would shrink the crystal by 4.2 Å³, or 18% of a mean atom's volume. The Mn has a moment of 4.26 μB, against the host's. It changes the crystal's net moment by −5.45 μB.", "On Sc the Mn would change the volume by −6.8 Å³, has a moment of 4.42 μB along the host's, and has 8 Sc at 3.15 Å and 4 In at 3.19 Å.", "No site between the atoms was calculated. Each cell was relaxed again after the Mn had been pushed 0.3 Å off its place, so that no symmetry could hold it. That gained no more than 0.02 eV. A lower form may still have been missed. Zero-point motion and the entropy of vibrations are left out.", "The remaining notes are on the crystal's structure and ground state.", "The crystal lies 17 meV per atom above another structure of this formula, a measured one (COD 2310365) in space group P6_3/mmc."]}, "run_times": {"this_property": ["Choice of a supercell: 4 s on 16 vCPUs (AMD EPYC).", "r²SCAN single point (4 atoms, 1,620 k-points, spin-polarised): 1.9 min on 4 vCPUs (Intel Xeon 6975P-C).", "r²SCAN single point, 8 runs (spin-polarised): from 30 s (4 atoms, 1,620 k-points) to 5.8 min (48 atoms, 135 k-points) on 16 vCPUs, summing to 17 min.", "r²SCAN relaxation in a fixed cell, 7 runs (48 atoms, 20 k-points, spin-polarised): from 52 s (4 steps) to 4.3 min (5 steps) on 16 vCPUs, summing to 15 min.", "Together these used 8.6 vCPU-hours.", "Its runs, timed or not, include those on the perfect crystal, but not any shared ones behind its elements' energies and its competing phases."]}}